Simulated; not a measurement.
{"formula": "YZrAu6", "space_group": "Pmm2", "property": "optical response and colour of a metal", "method": {"name": "r²SCAN", "program": "dft", "known_error": "In our tests on 21 metals, its reflectance near 633 nm missed the measured one by 4 percentage points in the median, but by 19 to 28 in copper, TiN and AuAl₂, and in an earlier test by 38 in VN."}, "notes": ["The spectrum is that of independent particles, without local fields or spin–orbit coupling. The free electrons' damping isn't calculated, but taken as 0.1 eV. The transitions between bands are smeared by 0.1 eV, and their lifetimes, which would smooth peaks and dips, are left out.", "A reflectance is a flat surface's at normal incidence, and the colour is that of its mirror reflection in daylight. They and ε are means over polarisations. The film is free-standing and has that mean ε, and the sunlight is AM1.5G. The sphere is far smaller than the wavelength, and a value for a range is a mean over photon energy.", "r²SCAN puts the filled d bands of Au too high, so any transitions from them begin too low, in a true metal by some tenths of an eV.", "The lowest plasmon is taken as the first energy at which ε₁ rises through zero with an ε₂ under 2, or under 5 if that zero is sharp. The strongest peak of energy loss can lie far higher. Over 8 eV ε₁ often grazes zero, so the plasmon can be many eV wide, and another zero could have counted. Its energy hasn't been tested against measurement."], "values": {"unscreened_plasma_energy_of_free_electrons_eV": 4.06, "least_unscreened_plasma_energy_over_polarisations_eV": 3.62, "polarisation_of_plasmon_and_onset": "along b", "lowest_plasmon_eV": 11.78, "interband_onset_eV": null, "reflectance_percent": {"450 nm": 41, "550 nm": 51, "633 nm": 54, "650 nm": 54}, "permittivity_at_633_nm": {"ε1": -0.05, "ε2": 15}, "interband_ε2": {"0.5 eV": 86, "0.75 eV": 56, "1 eV": 38, "1.25 eV": 23, "1.5 eV": 16, "2 eV": 15, "3 eV": 11, "5 eV": 9.8}, "plasmonic_quality_−ε1/ε2_at_633_nm": 0.0, "colour_CIELAB": {"L*": 77, "a*": -1, "b*": 9, "C*": 9}, "sunlight_absorbed_by_an_opaque_piece_percent": 41, "daylight_through_a_10_nm_film_percent": 30, "width_of_hyperbolic_range_eV": 0.0, "absorption_of_a_small_sphere_in_water_um2_per_um3": {"400 to 700 nm": 19, "700 to 1350 nm": 6.0}, "mean_interband_ε2_from_800_to_2500_nm": 40}, "structure": {"cell": {"a": 4.911, "b": 6.189, "c": 5.004}, "sites": [["Y", "1a", 0, 0, 0], ["Zr", "1d", 0.5, 0.5, 0.3154], ["Au", "1b", 0, 0.5, 0.003], ["Au", "1c", 0.5, 0, 0.3339], ["Au", "2g", 0, 0.2656, 0.4969], ["Au", "2h", 0.5, 0.2556, 0.8221]], "relaxed_in": "r²SCAN", "starting_structure": "a calculated one from the Open Quantum Materials Database"}, "ground_state": {"method": "r²SCAN", "program": "dft", "energy_above_hull_meV_per_atom": 0, "magnetic_order": "none"}, "notes_on_the_results": {"notes": ["The free electrons' plasma energy is 4.06 eV (3.6 along a, 4.7 along b and 3.8 along c). The plasmon is given for light polarised along b, where the crystal conducts best. That polarisation's ε₁ first rises through zero at 2.77 eV, but with an ε₂ of 7.2 that is too damped to count as a plasmon. The lowest zero that is sharp, or has little loss, is the plasmon at 11.78 eV.", "For light polarised along b, the ε₂ of the transitions between bands is already over 1 at 0.3 eV, the lowest energy that is looked at, so no onset is given. A clear window, in which it stays under 1 just above the plasmon, is looked for only where the plasmon lies under 5 eV.", "At 633 nm, by axis, ε is 6.0 + 15i along a, −9.4 + 10i along b and 3.3 + 20i along c. Depending on the polarisation, it reflects 44% along a, 67% along b and 51% along c, a contrast of 23 points.", "The absorption of a small sphere of it in water has no strong, clear peak between 0.5 and 5 eV, but rises to 48 μm² per μm³ by 5 eV. The sphere's plasmon needs ε₁ near −3.5 and a small ε₂.", "From 3.87 eV to 5.21 eV, ε₁ is negative for one polarisation and positive for another, and that is the widest of several such stretches. But to count as hyperbolic it has to be larger in size than ε₂ in both, and no such range is 0.05 eV wide. Within that stretch it comes nearest at 4.19 eV, where ε is 0.65 + 10i along a, 1.3 + 9.3i along b and −1.6 + 11i along c."]}, "run_times": {"this_property": ["r²SCAN single point with independent-particle optics (8 atoms, 360 k-points, 55 empty bands, k·p interpolation between the k-points): 49 min on 4 vCPUs (AMD EPYC)."]}}